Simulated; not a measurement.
{"property": "hyperfine couplings of a paramagnetic defect, as ESR and ENDOR would see them", "host": "monoclinic ZrO₂", "formula": "ZrO2", "defect": "Ga on a site of Zr next to a vacancy of O", "symbol": "Ga_Zr–v_O", "charge": 2, "spin_S": "1/2", "lies_on": "site 2 of O's 2 kinds (3 Zr at a mean 2.09 Å in the crystal)", "method": "Every coupling is calculated by DFT, and not measured, in the plane-wave PAW program VASP 6.6.1 (a patched build), with the tensors as in Szász, Hornos, Marsman and Gali (Phys. Rev. B 88, 075202). Each is under its method's name: the screened hybrid HSE06; DD-PBE0, an unscreened hybrid with a share of 1/ε∞ = 0.206 of exact exchange (with ε∞ from r²SCAN in our DFT code); the meta-GGA r²SCAN; or the GGA PBEsol. With less exact exchange a trapped carrier tends to spread further. The cell has 144 sites, on r²SCAN's lattice from our DFT code, with the Γ point alone, a cutoff of 405 eV and the PAW files Ga_d_GW, O and Zr_sv_GW. The starting structure and the spin came from an earlier search over sites, shapes and spins, in r²SCAN and HSE06 in our DFT code. HSE06 relaxed it at that spin, aiming at forces under 0.05 eV/Å. Each method was then made self-consistent at that one structure and spin, from HSE06's orbitals. The contact term includes VASP's perturbative term for the core's polarisation at O, which VASP finds with a GGA's potential in every method. It leaves out the frozen core's polarisation at Ga and Zr. The calculation is scalar-relativistic, with no spin–orbit coupling, and so has no g shift and no orbital term. It has no vibrations either. Nuclear spins, moments and abundances are from EasySpin's table, after Stone (IAEA INDC(NDS)-0658 and 0650).", "lab_check": "For nuclei other than transition-metal guests' own, the method passed its check against 73 measured couplings of 45 centres: HSE06's median error in a coupling's size was 7%, with 65 within 30%. DD-PBE0's was 7%, r²SCAN's 10% and PBEsol's 19%. HSE06's median error in 16 measured quadrupole couplings' sizes was 8%, and 58 of 71 centres had the point group of their source's model. Signs weren't checked, and many of the measured values were read from abstracts or from others' tables. Another 8 measured centres have no finished calculation.", "known_error": "In tests in HSE06 on a few centres, the largest coupling of the atom with the most spin changed by up to 7% in a cell twice as large (5 centres, in SiC, AlN, Si₃N₄ and HfO₂), by up to 3% with a higher cutoff and finer grids (9 centres), and by under 1% when relaxed further (10). In the first two of those tests, weaker couplings changed by up to 11% and 6%. All of those were at the Γ point. For five more centres in smaller cells of InGaZnO₄, In₂O₃ and ZnO, three of them at a mean-value point, the higher cutoff and finer grids changed none by over 4%. In narrower gaps the spin reaches further, and the errors are larger: for Se⁺ in Si, in PBEsol, 512 sites on a mesh changed the nearest Si's coupling by about 20%, and a weaker one by over a factor of two. Each PAW file was tested on a few small radicals or free ions, against all-electron X2C in PySCF in the same functional, with the coupling's operator by our own code. Each isotope below has VASP's error in a for the worst test with s-like spin, and for the worst with pure p or d spin, whose a comes from polarisation alone, where there was such a test. Those errors are percentages of the all-electron HSE06 value, and a positive one lies on the side away from zero. With p or d spin, much of r²SCAN's and PBEsol's difference from HSE06 in a is this error in the core's treatment, so b and the atoms' spins compare the functionals more fairly. The field gradients weren't tested in that way. Quadrupole couplings of B, Zn, Ga, Ge and In may be somewhat off. Searching 61 defects again, with three times the random moves, found a lower state at 7 of their 183 stable charges (4%).", "definitions": "Couplings are for H = S·A·I, with the state's whole spin S, and include the sign of the isotope's magnetic moment. The isotropic part a is the contact term. The axial part b is half of the dipolar principal value of largest size, so an axial tensor has a + 2b along its axis and a − b across it. At g = 2, 28.0 MHz splits a line by 1 mT. Vzz is the electric field gradient's principal value of largest size, and η is |Vxx − Vyy|/|Vzz|. In the methods other than HSE06, b and Vzz are from the principal values whose axes lie nearest to HSE06's. An atom's spin is the net spin, in electrons, of all the space that is nearer to it than to any other atom, so a vacancy's is shared among its neighbours. The parts by angular momentum are those within its PAW sphere, which misses much of a diffuse orbital and can take in some of a neighbour's. Places are in Å from the defect's middle. They and the axes are in the Cartesian frame of the primitive cell below. A small v is a vacancy.", "notes": ["A small a of Zr is rough, and wasn't used in finding the point group. The couplings were calculated with VASP's fine grid doubled. "], "structure_in_HSE06": {"in_words": "One Ga lies 0.31 Å from a 7-fold site of Zr, with 5 O at 1.92 to 2.03 Å. A 3-fold site of O is empty, 2.42 Å from the Ga. Of the host's other atoms, these have drawn apart: Zr–O from 2.05 to 2.68 Å.", "atoms_as_element_x_y_z_spin": ["Ga 0.44 0.28 1.09 -0.01", "O -0.87 -1.04 1.54 0.07", "O 1.00 1.76 2.18 0.00", "O 1.49 -0.67 -0.23 0.00", "O -1.11 1.18 0.27 0.85", "O 1.49 -0.74 2.51 0.00", "Zr 0.86 -1.94 -1.87 0.00", "Zr -2.36 0.86 -1.48 -0.02", "O -0.12 -0.93 -3.45 0.00", "O 1.50 2.05 -0.45 0.01", "O -0.95 2.18 -2.06 0.07", "O -0.98 -2.80 -2.01 0.00", "O -3.21 -0.70 -0.16 0.01", "O -2.88 -0.65 -2.78 0.00"]}, "spin_on_all_atoms_by_element": {"HSE06": {"Ga": -0.01, "O": 1.03, "Zr": -0.02}, "DD-PBE0": {"Ga": -0.01, "O": 1.03, "Zr": -0.02}, "r²SCAN": {"Ga": -0.01, "O": 1.03, "Zr": -0.02}, "PBEsol": {"Ga": -0.01, "O": 1.03, "Zr": -0.02}}, "isotopes": {"⁶⁹Ga": {"I": "3/2", "γ/2π_MHz/T": 10.248, "Q_barn": 0.171, "natural_abundance_percent": 60.108, "tests_on_radicals": {"with s-like spin": {"all_electron_a_in_HSE06_MHz": 1783, "VASP's_error_percent": {"HSE06": -1, "r²SCAN": -3, "PBEsol": 0}}, "with pure p spin": {"all_electron_a_in_HSE06_MHz": -310, "VASP's_error_percent": {"HSE06": 22, "r²SCAN": 31, "PBEsol": 5}}, "VASP's_error_in_b_in_HSE06_percent": -2}}, "¹⁷O": {"I": "5/2", "γ/2π_MHz/T": -5.774, "Q_barn": -0.0256, "natural_abundance_percent": 0.038, "tests_on_radicals": {"with s-like spin": {"all_electron_a_in_HSE06_MHz": -275, "VASP's_error_percent": {"HSE06": 3, "r²SCAN": 15, "PBEsol": 6}}, "with pure p spin": {"all_electron_a_in_HSE06_MHz": -58.8, "VASP's_error_percent": {"HSE06": 5, "r²SCAN": 69, "PBEsol": 19}}, "VASP's_error_in_b_in_HSE06_percent": 2}}, "⁹¹Zr": {"I": "5/2", "γ/2π_MHz/T": -3.975, "Q_barn": -0.176, "natural_abundance_percent": 11.22, "tests_on_radicals": {"with pure d spin": {"all_electron_a_in_HSE06_MHz": 241, "VASP's_error_percent": {"HSE06": 16, "r²SCAN": 58}}, "with s-like spin": {"all_electron_a_in_HSE06_MHz": -255, "VASP's_error_percent": {"HSE06": -12, "r²SCAN": -9, "PBEsol": -10}}, "VASP's_error_in_b_in_HSE06_percent": 0}}}, "about_the_shells": "No symmetry was imposed on the runs. The approximate point group has those of the crystal's operations that keep the nearby atoms within 0.07 Å (0.2 Å in a flexible network, if its bonds match), and the main spins and their couplings within 15%, in HSE06 or on a mesh if one was run. Spins and tensors are averaged over it, since the supercell and its k-point often have less symmetry than the defect. Where they split like nuclei by more than that, the group found is too low. A shell is the nuclei of one element that lie about as far from the defect's middle and whose principal values match within about 5% of the largest, by symmetry or by chance. Its values are their mean, and its place, neighbours and axis are those of one of them. Only the defect's own atoms, those with the most spin and the most strongly coupled are given, and none that lies nearly as close to the defect's image in the next cell. The values are for one frozen structure, whose spin can be gathered on fewer atoms than ESR finds. A real centre that hops or tunnels between like distortions shows their average, and one on another of the host's sites may differ.", "approximate_point_group": "C1", "shells": [{"nucleus": "⁶⁹Ga", "count": 1, "role": "the defect's own", "place_Å": "0.44 0.28 1.09", "from_the_nearest_atom_with_the_most_spin_Å": 1.97, "neighbours": "5 O at 1.92 to 2.03 Å", "spin_on_each_atom": {"HSE06": -0.009, "DD-PBE0": -0.009, "r²SCAN": -0.01, "PBEsol": -0.007}, "spin_in_its_sphere_in_HSE06": {"s": -0.005, "p": -0.008}, "isotropic_a_MHz": {"HSE06": -80.7, "DD-PBE0": -79.8, "r²SCAN": -80.2, "PBEsol": -73.1}, "axial_b_MHz": {"HSE06": 0.77, "DD-PBE0": 0.74, "r²SCAN": 0.83, "PBEsol": 0.38}, "principal_values_in_HSE06_MHz": [-82.0, -80.9, -79.1], "axis_of_b_in_HSE06": "-0.21 0.85 0.49", "quadrupole_coupling_eQVzz/h_MHz": {"HSE06": -16.4, "DD-PBE0": -16.2, "r²SCAN": -15.4, "PBEsol": -14.0}, "η_in_HSE06": 0.97}, {"nucleus": "¹⁷O", "count": 1, "role": "the one with the most spin in HSE06", "place_Å": "-1.11 1.18 0.27", "neighbours": "1 Ga at 1.97 Å and 2 Zr at 2.18 to 2.68 Å", "spin_on_each_atom": {"HSE06": 0.846, "DD-PBE0": 0.823, "r²SCAN": 0.768, "PBEsol": 0.624}, "spin_in_its_sphere_in_HSE06": {"s": 0.013, "p": 0.688}, "isotropic_a_MHz": {"HSE06": -53.4, "DD-PBE0": -48.7, "r²SCAN": -97.6, "PBEsol": -26.8}, "core's_part_of_a_in_HSE06_MHz": 110, "axial_b_MHz": {"HSE06": -127, "DD-PBE0": -124, "r²SCAN": -117, "PBEsol": -92.9}, "principal_values_in_HSE06_MHz": [-308, 74.8, 72.8], "axis_of_b_in_HSE06": "0.47 0.68 -0.56", "quadrupole_coupling_eQVzz/h_MHz": {"HSE06": -12.8, "DD-PBE0": -12.4, "r²SCAN": -11.2, "PBEsol": -7.91}, "η_in_HSE06": 0.32}, {"nucleus": "¹⁷O", "count": 1, "place_Å": "-0.95 2.18 -2.06", "from_the_nearest_atom_with_the_most_spin_Å": 2.54, "neighbours": "3 Zr at 2.02 to 2.26 Å", "spin_on_each_atom": {"HSE06": 0.075, "DD-PBE0": 0.082, "r²SCAN": 0.095, "PBEsol": 0.116}, "spin_in_its_sphere_in_HSE06": {"s": 0.003, "p": 0.068}, "isotropic_a_MHz": {"HSE06": -18.5, "DD-PBE0": -17.8, "r²SCAN": -22.5, "PBEsol": -13.6}, "core's_part_of_a_in_HSE06_MHz": 11.1, "axial_b_MHz": {"HSE06": -13.2, "DD-PBE0": -14.2, "r²SCAN": -16.1, "PBEsol": -18.4}, "principal_values_in_HSE06_MHz": [-44.8, -5.59, -5.02], "axis_of_b_in_HSE06": "0.00 -0.18 0.98", "quadrupole_coupling_eQVzz/h_MHz": {"HSE06": -1.39, "DD-PBE0": -1.47, "r²SCAN": -1.56, "PBEsol": -1.87}, "η_in_HSE06": 0.68}, {"nucleus": "¹⁷O", "count": 1, "place_Å": "-0.87 -1.04 1.54", "from_the_nearest_atom_with_the_most_spin_Å": 2.57, "neighbours": "1 Ga at 1.92 Å and 2 Zr at 2.07 to 2.20 Å", "spin_on_each_atom": {"HSE06": 0.068, "DD-PBE0": 0.076, "r²SCAN": 0.093, "PBEsol": 0.122}, "spin_in_its_sphere_in_HSE06": {"s": 0.003, "p": 0.061}, "isotropic_a_MHz": {"HSE06": -16.1, "DD-PBE0": -15.8, "r²SCAN": -20.5, "PBEsol": -12.6}, "core's_part_of_a_in_HSE06_MHz": 9.81, "axial_b_MHz": {"HSE06": -12.0, "DD-PBE0": -13.2, "r²SCAN": -15.7, "PBEsol": -19.2}, "principal_values_in_HSE06_MHz": [-40.1, -4.34, -3.93], "axis_of_b_in_HSE06": "-0.25 0.91 -0.34", "quadrupole_coupling_eQVzz/h_MHz": {"HSE06": -3.4, "DD-PBE0": -3.4, "r²SCAN": -3.26, "PBEsol": -3.21}, "η_in_HSE06": 0.47}, {"nucleus": "⁹¹Zr", "count": 1, "place_Å": "-2.36 0.86 -1.48", "from_the_nearest_atom_with_the_most_spin_Å": 2.18, "neighbours": "6 O at 2.02 to 2.20 Å", "spin_on_each_atom": {"HSE06": -0.017, "DD-PBE0": -0.017, "r²SCAN": -0.017, "PBEsol": -0.014}, "spin_in_its_sphere_in_HSE06": {"s": -0.003, "p": -0.001, "d": -0.012}, "isotropic_a_MHz": {"HSE06": 13.6, "DD-PBE0": 12.7, "r²SCAN": 12.7, "PBEsol": 10.1}, "axial_b_MHz": {"HSE06": 0.58, "DD-PBE0": 0.54, "r²SCAN": 0.57, "PBEsol": 0.41}, "principal_values_in_HSE06_MHz": [14.8, 13.5, 12.6], "axis_of_b_in_HSE06": "0.49 -0.05 0.87", "quadrupole_coupling_eQVzz/h_MHz": {"HSE06": -76.4, "DD-PBE0": -76.2, "r²SCAN": -76.0, "PBEsol": -74.2}, "η_in_HSE06": 0.26}, {"nucleus": "⁹¹Zr", "count": 1, "place_Å": "-1.74 2.99 -4.01", "from_the_nearest_atom_with_the_most_spin_Å": 4.7, "neighbours": "7 O at 2.04 to 2.28 Å", "spin_on_each_atom": {"HSE06": 0.002, "DD-PBE0": 0.002, "r²SCAN": 0.003, "PBEsol": 0.003}, "spin_in_its_sphere_in_HSE06": {"p": 0.001, "d": 0.001}, "isotropic_a_MHz": {"HSE06": -3.01, "DD-PBE0": -3.1, "r²SCAN": -3.5, "PBEsol": -2.66}, "axial_b_MHz": {"HSE06": -1.29, "DD-PBE0": -1.41, "r²SCAN": -1.65, "PBEsol": -1.99}, "principal_values_in_HSE06_MHz": [-5.59, -1.73, -1.71], "axis_of_b_in_HSE06": "0.41 -0.41 0.81", "quadrupole_coupling_eQVzz/h_MHz": {"HSE06": -29.8, "DD-PBE0": -29.9, "r²SCAN": -29.5, "PBEsol": -29.8}, "η_in_HSE06": 0.13}, {"nucleus": "⁹¹Zr", "count": 1, "place_Å": "-2.67 3.09 1.32", "from_the_nearest_atom_with_the_most_spin_Å": 2.68, "neighbours": "7 O at 2.03 to 2.68 Å", "spin_on_each_atom": {"HSE06": -0.005, "DD-PBE0": -0.005, "r²SCAN": -0.005, "PBEsol": -0.005}, "spin_in_its_sphere_in_HSE06": {"s": -0.001, "d": -0.002}, "isotropic_a_MHz": {"HSE06": 2.82, "DD-PBE0": 2.71, "r²SCAN": 2.98, "PBEsol": 2.66}, "axial_b_MHz": {"HSE06": 0.19, "DD-PBE0": 0.18, "r²SCAN": 0.27, "PBEsol": 0.17}, "principal_values_in_HSE06_MHz": [3.21, 2.68, 2.58], "axis_of_b_in_HSE06": "0.76 -0.58 -0.30", "quadrupole_coupling_eQVzz/h_MHz": {"HSE06": -68.0, "DD-PBE0": -67.4, "r²SCAN": -66.0, "PBEsol": -62.4}, "η_in_HSE06": 0.18}, {"nucleus": "⁹¹Zr", "count": 1, "place_Å": "-0.13 -1.79 3.47", "from_the_nearest_atom_with_the_most_spin_Å": 4.47, "neighbours": "7 O at 2.04 to 2.30 Å", "spin_on_each_atom": {"HSE06": 0.001, "DD-PBE0": 0.001, "r²SCAN": 0.001, "PBEsol": 0.001}, "isotropic_a_MHz": {"HSE06": -1.31, "DD-PBE0": -1.55, "r²SCAN": -1.81, "PBEsol": -0.8}, "axial_b_MHz": {"HSE06": -0.7, "DD-PBE0": -0.79, "r²SCAN": -0.99, "PBEsol": -1.34}, "principal_values_in_HSE06_MHz": [-2.71, -0.65, -0.58], "axis_of_b_in_HSE06": "0.33 -0.28 0.90", "quadrupole_coupling_eQVzz/h_MHz": {"HSE06": -25.1, "DD-PBE0": -25.1, "r²SCAN": -24.9, "PBEsol": -24.8}, "η_in_HSE06": 0.38}], "agreement_between_methods": {"about": "Each is against HSE06. The overlap is 1 − Σ|s − s′|/Σ(|s| + |s′|) over all atoms, and is 1 where their spins are the same. The counts and the mean are over the shells above that have a principal value of 5 MHz or more in HSE06, and the mean is of the changes' sizes, in the principal value whose axis lies nearest to that of HSE06's largest. DD-PBE0 has nearly HSE06's share of exact exchange in this host, so their agreement is little test.", "DD-PBE0": {"overlap_of_the_atoms'_spins": 0.98, "shells_with_the_same_sign_of_a": "6 of 6", "same_strongest_shell": true, "mean_change_in_the_largest_principal_value_percent": 4}, "r²SCAN": {"overlap_of_the_atoms'_spins": 0.92, "shells_with_the_same_sign_of_a": "6 of 6", "same_strongest_shell": true, "mean_change_in_the_largest_principal_value_percent": 15}, "PBEsol": {"overlap_of_the_atoms'_spins": 0.79, "shells_with_the_same_sign_of_a": "6 of 6", "same_strongest_shell": true, "mean_change_in_the_largest_principal_value_percent": 21}}, "host_crystal": {"space_group": "P2_1/c", "primitive_cell_Å": ["5.1534 0.0000 -0.0098", "0.0000 5.2249 0.0000", "-0.8617 0.0000 5.2606"], "supercell_matrix": [[-1, -2, -1], [1, -2, 1], [-2, 1, 1]], "nearest_image_Å": 12.5}, "run_times": ["a rough start in PBEsol or PBEsol+U, an HSE06 relaxation, and the couplings in HSE06 and then in the three other methods, in VASP (143 atoms): 10,411 s on 16 vCPUs (AMD EPYC)."]}